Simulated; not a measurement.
{"formula": "Pd3In2Bi2", "space_group": "R-3m", "property": "optical response and colour of a metal", "method": {"name": "r²SCAN+rVV10", "program": "dft", "known_error": "In our tests on 21 metals, its reflectance near 633 nm missed the measured one by 4 percentage points in the median, but by 19 to 28 in copper, TiN and AuAl₂, and in an earlier test by 38 in VN."}, "notes": ["The spectrum is that of independent particles, without local fields or spin–orbit coupling. The free electrons' damping isn't calculated, but taken as 0.1 eV. The transitions between bands are smeared by 0.1 eV, and their lifetimes, which would smooth peaks and dips, are left out.", "A reflectance is a flat surface's at normal incidence, and the colour is that of its mirror reflection in daylight. They and ε are means over polarisations. The film is free-standing and has that mean ε, and the sunlight is AM1.5G. The sphere is far smaller than the wavelength, and a value for a range is a mean over photon energy.", "Local fields would change ε most for light polarised perpendicular to its layers.", "The lowest plasmon is taken as the first energy at which ε₁ rises through zero with an ε₂ under 2, or under 5 if that zero is sharp. The strongest peak of energy loss can lie far higher. Over 8 eV ε₁ often grazes zero, so the plasmon can be many eV wide, and another zero could have counted. Its energy hasn't been tested against measurement."], "values": {"unscreened_plasma_energy_of_free_electrons_eV": 5.06, "least_unscreened_plasma_energy_over_polarisations_eV": 4.84, "polarisation_of_plasmon_and_onset": "none, as they are those of the mean ε", "lowest_plasmon_eV": 11.42, "interband_onset_eV": null, "reflectance_percent": {"450 nm": 47, "550 nm": 54, "633 nm": 56, "650 nm": 56}, "permittivity_at_633_nm": {"ε1": -4.0, "ε2": 16}, "interband_ε2": {"0.5 eV": 62, "0.75 eV": 48, "1 eV": 40, "1.25 eV": 33, "1.5 eV": 18, "2 eV": 16, "3 eV": 13, "5 eV": 8.1}, "plasmonic_quality_−ε1/ε2_at_633_nm": 0.24, "colour_CIELAB": {"L*": 79, "a*": 0, "b*": 6, "C*": 6}, "sunlight_absorbed_by_an_opaque_piece_percent": 37, "daylight_through_a_10_nm_film_percent": 29, "width_of_hyperbolic_range_eV": 0.0, "absorption_of_a_small_sphere_in_water_um2_per_um3": {"400 to 700 nm": 19, "700 to 1350 nm": 5.2}, "mean_interband_ε2_from_800_to_2500_nm": 39}, "structure": {"cell": {"a": 4.545, "c": 25.338}, "sites": [["Pd", "3a", 0, 0, 0], ["Pd", "6c", 0, 0, 0.2615], ["In", "6c", 0, 0, 0.3736], ["Bi", "6c", 0, 0, 0.1196]], "relaxed_in": "r²SCAN+rVV10", "starting_structure": "a calculated one from the Alexandria database"}, "ground_state": {"method": "r²SCAN+rVV10", "program": "dft", "energy_above_hull_meV_per_atom": 54, "magnetic_order": "none"}, "notes_on_the_results": {"notes": ["The free electrons' plasma energy is 5.06 eV (5.2 across c and 4.8 along c). With the transitions between bands, the lowest plasmon lies at 11.42 eV, where the mean ε₁ rises through zero and ε₂, with the free electrons' part, is 1.2.", "The mean ε₂ of the transitions between bands is already over 1 at 0.3 eV, the lowest energy that is looked at, so no onset is given. A clear window, in which it stays under 1 just above the plasmon, is looked for only where the plasmon lies under 5 eV.", "The absorption of a small sphere of it in water has no strong, clear peak between 0.5 and 5 eV, but rises to 60 μm² per μm³ by 5 eV. The sphere's plasmon needs ε₁ near −3.5 and a small ε₂.", "From 3.91 eV to 4.17 eV, ε₁ is negative for one polarisation and positive for another, and that is the widest of several such stretches. But to count as hyperbolic it has to be larger in size than ε₂ in both, and no such range is 0.05 eV wide. Within that stretch it comes nearest at 4.00 eV, where ε is 0.39 + 8.6i across c and −2.5 + 7.8i along c."]}, "run_times": {"this_property": ["r²SCAN+rVV10 single point with independent-particle optics (7 atoms, 400 k-points, 115 bands, k·p interpolation between the k-points): 78 s on 4 vCPUs (AMD EPYC)."]}}